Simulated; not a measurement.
{"formula": "Rb4PuO5", "space_group": "I4", "property": "electric field gradients and quadrupole couplings", "method": {"name": "r²SCAN+U (U = 1 eV on Pu)", "program": "dft", "known_error": "In our tests on 74 crystals, none a known magnet or with a U, 83 quadrupole couplings lay typically 10% from the measured ones, but small ones can be far off, and in four salts with nearly degenerate d orbitals Fe's Mössbauer splittings were mostly 1.6 to 3 times too large."}, "notes": ["The gradients are for atoms at rest. Vzz is the tensor's principal value of largest size. A coupling is the size of eQVzz/h, for the isotope's tabulated quadrupole moment Q (Stone, IAEA, INDC(NDS)-0833, 2021). A site's number counts its element's sites in the structure's order.", "Spin–orbit coupling is left out, which can move the gradients at and beside Pu. In our tests it moved some heavy elements' by next to nothing, and Bi's in Bi₂Se₃ by over half.", "The gradients are those of the magnetic state, whose order, uneven filling of the orbitals or slight distortion can give a site a gradient or an asymmetry that the structure's symmetry forbids. Where it makes a site's atoms differ, the largest is given. An NQR line leaves out the hyperfine field of that order, which would split it.", "The remaining notes are on the crystal's structure and ground state.", "r²SCAN+U can choose the wrong magnetic order, or give one to a crystal that really has none."], "caution": "The crystal's structure or ground state is in some doubt; see the notes after the results.", "values": {"sites": {"Rb": {"Vzz_1e21_V_per_m2": -7.24, "asymmetry": 0.68, "Vzz_axis": "at 23° to its shortest bond (to O)", "isotope": "87Rb", "quadrupole_coupling_size_MHz": 23.4, "highest_NQR_line_MHz": 12.6}, "Pu": {"Vzz_1e21_V_per_m2": null}, "O1": {"Vzz_1e21_V_per_m2": 0.016, "asymmetry": 0.0, "isotope": "17O", "quadrupole_coupling_size_MHz": 0.0099, "highest_NQR_line_MHz": 0.003}, "O2": {"Vzz_1e21_V_per_m2": 4.6, "asymmetry": 0.73, "isotope": "17O", "quadrupole_coupling_size_MHz": 2.85, "highest_NQR_line_MHz": 0.787}}}, "structure": {"cell": {"a": 8.508, "c": 5.771}, "sites": [["Rb", "8c", 0.0906, 0.2983, 0], ["Pu", "2a", 0, 0, 0.4772], ["O", "2a", 0, 0, 0.1182], ["O", "8c", 0.075, 0.2223, 0.5037]], "relaxed_in": "r²SCAN+U (U = 1 eV on Pu)", "starting_structure": "a calculated one from the Alexandria database"}, "ground_state": {"method": "r²SCAN+U", "program": "dft", "energy_above_hull_meV_per_atom": 23, "magnetic_order": "antiferromagnetic"}, "notes_on_the_results": {"notes": ["In 10²¹ V/m², Vzz comes out as +47.8 (asymmetry 0.00) at Pu. That isn't given as a value, since the f shell may be partly filled, and this calculation can't be relied on for which of its orbitals are filled.", "The remaining notes are on the crystal's structure and ground state.", "Another structure of this formula, one built by analogy with a form of Tl₄PuO₅, in space group I4/m, lies 16 meV per atom below the crystal.", "The ground state's moments on plutonium are the spins alone, without the orbital moments that spin–orbit coupling brings. The real moments on plutonium, and their order, may be quite different, or they may vanish.", "The electrons with a U may settle in several states, and this is the lowest that a search found in this cell."]}, "run_times": {"this_property": ["r²SCAN+U single point with electric field gradients (20 atoms, 128 k-points, spin-polarised): 75 s on 16 vCPUs (AMD EPYC)."]}}